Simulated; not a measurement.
{"formula": "Ca8PtZn2", "space_group": "C2/m", "property": "Bader charges", "method": {"name": "r²SCAN, with Bader's analysis of the density", "program": "our DFT code", "known_error": "In our tests on over 100 crystals, our DFT code's and VASP's mean charges of an element differed by 0.01 e in the median, and by about 0.3 e at most, in perchlorates, where our DFT code's match a calculation with all the electrons."}, "notes": ["Sites are numbered by element in the order of the structure's list, and are given only where an element's atoms differ by 0.05 e or more.", "A Bader charge is not an oxidation state: in a salt it's usually smaller, and in an alloy it also counts how the atoms share the space.", "Our own script averages the atoms' charges, and gives any maximum of the density on a bond between two like atoms of a non-metal or metalloid to those atoms.", "Electrons between the atoms, as in an electride, count as an atom's unless the density has a maximum there.", "The values leave out spin–orbit coupling."], "values": {"mean_charges_e": {"Ca": 1.14, "Pt": -3.51, "Zn": -2.8}, "charges_of_unlike_sites_e": {"Ca1": 1.07, "Ca2": 1.19, "Ca3": 1.13, "Ca4": 1.16}, "mean_basin_volumes_Å3": {"Ca": 19.5, "Pt": 63.6, "Zn": 58.9}}, "structure": {"cell": {"a": 18.74, "b": 5.299, "c": 7.088, "beta": 106.62}, "sites": [["Ca", "4i", 0.0904, 0, 0.4205], ["Ca", "4i", 0.1563, 0, 0.9643], ["Ca", "4i", 0.2891, 0, 0.687], ["Ca", "4i", 0.4692, 0, 0.1988], ["Pt", "2a", 0, 0, 0], ["Zn", "4i", 0.3132, 0, 0.2752]], "relaxed_in": "r²SCAN", "starting_structure": "a calculated one from the Alexandria database"}, "ground_state": {"method": "r²SCAN", "program": "our DFT code", "energy_above_hull_meV_per_atom": 55, "magnetic_order": "none"}, "run_times": {"this_property": ["Our DFT code, r²SCAN single point with Bader charges (11 atoms, 288 k-points): 19 s on 16 vCPUs (AMD EPYC)."]}}